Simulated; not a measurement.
{"formula": "Cu3SnSeS3", "space_group": "Cm", "property": "orbital make-up of the electronic states", "method": {"name": "r²SCAN, with Löwdin's projections of the states", "program": "our DFT code", "known_error": "In our tests on 61 crystals, our DFT code and VASP agreed within 0.05 eV on a centre and 1 point on a share nine times in ten, but another choice of orbitals often changes a share by 10 to 60% of itself, and typically moves a centre by 0.1 eV, or by 0.3 for an early metal's d and 0.7 for a metal's p."}, "notes": ["Our DFT code projects the states on free atoms' orbitals, made orthogonal by Löwdin's method, and our own script averages over energy, so counts and shares are approximate.", "A shell's centre is the mean energy of the middle 80% of its filled states, over all its element's atoms, and its marks are the means around their 10% and 90% points. Its count includes its share of the bonds, so a formally empty shell has one too.", "Energies are from the Fermi level, and states are counted down to −12 eV, or −17 for Sn 5s, Sn 5p, Se 4p and S 3p. A shell may have gaps between its marks, so its centre is a mean and needn't be a level. Weight in a distant band can pull a mark far out, and the centre too.", "Densities of states are of both spins, and are converged to about 5%, except beside narrow peaks and in dips. Those at the Fermi level are averaged over about 0.1 eV, so beside a steep edge they take in its tail.", "The rest of the states lies in shells that aren't named, such as most elements' outer s, or in no orbital, as between the atoms. Most metals' empty p shells aren't projected on, so their neighbours' counts and shares take in part of that weight.", "These states are calculated without spin–orbit coupling, which would split Se 4p and Sn 5p."], "values": {"filled_shells": {"Cu 3d": {"electrons_per_atom": 9.7, "centre_eV": -2.15, "lower_mark_eV": -4.0, "upper_mark_eV": -0.9}, "Sn 5s": {"electrons_per_atom": 1.3, "centre_eV": -8.53, "lower_mark_eV": -14.3, "upper_mark_eV": -3.8}, "Sn 5p": {"electrons_per_atom": 2.0, "centre_eV": null, "lower_mark_eV": null, "upper_mark_eV": -1.5}, "Se 4p": {"electrons_per_atom": 4.7, "centre_eV": -3.4, "lower_mark_eV": -5.7, "upper_mark_eV": -0.6}, "S 3p": {"electrons_per_atom": 4.8, "centre_eV": -3.95, "lower_mark_eV": -6.0, "upper_mark_eV": -0.8}}, "states_at_the_fermi_level_per_eV_per_atom": 0.5, "mean_states_per_eV_per_atom_in_ranges_from_the_fermi_level": {"−1.5 to 0 eV": 0.98, "−0.3 to 0 eV": 0.73, "0 to 0.3 eV": 0.33, "0 to 1.5 eV": 0.1}, "shares_at_the_fermi_level_percent": {"Cu 3d": 45, "S 3p": 34, "Se 4p": 16, "Sn 5p": 1, "the rest": 4}, "states_at_the_fermi_level_per_eV_per_atom_of_its_element": {"Cu 3d": 0.59, "Sn 5s": 0.012, "Sn 5p": 0.045, "Se 4p": 0.65, "S 3p": 0.45}}, "structure": {"cell": {"a": 7.667, "b": 7.62, "c": 6.67, "beta": 125.04}, "sites": [["Cu", "2a", 0, 0, 0], ["Cu", "4b", -0.0004, 0.2628, 0.5228], ["Sn", "2a", 0.4893, 0, 0.0095], ["Se", "2a", 0.8959, 0, 0.279], ["S", "2a", 0.3612, 0, 0.2718], ["S", "4b", 0.3633, 0.262, 0.7484]], "relaxed_in": "r²SCAN", "starting_structure": "a calculated one from the Open Quantum Materials Database"}, "ground_state": {"method": "r²SCAN", "program": "our DFT code", "energy_above_hull_meV_per_atom": 3, "magnetic_order": "none"}, "notes_on_the_results": {"notes": ["Part of Sn 5p lies far down, among the s bands, which pull its lower mark down to −13.7 eV, and can pull its centre too, which comes out at −6.04 eV, so neither is given as a value.", "Within 1.5 eV of the Fermi level the density of states, per eV and atom and averaged over about 0.1 eV, is highest (1.51) at −1.45 eV. It stays above half of that from −2.38 to −0.58 eV, which reaches beyond those 1.5 eV. Unaveraged, it is under 0.002, as in a gap or a very light band, from about +0.53 to +1.03 eV."]}, "run_times": {"this_property": ["Our DFT code, r²SCAN single point with density of states (8 atoms, 8×8×8 k-mesh, 14×14×14 k-mesh for the density of states): 67 s on 16 vCPUs (AMD EPYC)."]}}